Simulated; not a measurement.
{"formula": "BaSn2O3", "space_group": "C2/c", "property": "point defect", "of": {"defect": "interstitial Sn"}, "method": {"name": "r²SCAN supercell at one k-point, searched from several starting structures in PBEsol, corrected for its size, and set against HSE06's band edges", "program": "VASP 6.6.1, with our DFT code for the band edges and the permittivity, and pydefect 0.10.1 for the correction"}, "notes": ["Charges from +4 to 0 were calculated, in a supercell of 48 atoms whose images lie 10.2 Å apart. There, at one mean-value k-point, away from Γ, VASP relaxed 20 defect structures with PBEsol, and then, with r²SCAN, the best at each charge that the defect held. A relaxation stops, often at its first step in the second functional, once it is predicted to gain under 4 meV more in the first or 8 meV in the second, and that gain is counted. One that runs out of steps may have up to 50 meV left. The size correction (after Kumagai and Oba) uses a static permittivity of 11 to 32 by axis.", "Each charge's spin was chosen at a k-point that splits degenerate levels, and in PBEsol unless another came close there, so a higher one may be the true one. Only its likeliest places were calculated, so a lower one may have been missed. Only the nearest neighbours are listed, so longer bonds may be left out.", "The remaining notes are on the crystal's structure and ground state.", "The gap in r²SCAN is typically 20 to 30% too narrow, by our tests."], "caution": "Some of these results are doubtful; see the notes after them.", "structure": {"cell": {"a": 5.69, "b": 10.822, "c": 8.15, "beta": 90.79}, "sites": [["Ba", "4e", 0, 0.0126, 0.25], ["Sn", "8f", 0.0063, 0.3238, 0.5065], ["O", "4e", 0, 0.6283, 0.25], ["O", "8f", 0.1341, 0.1419, 0.5191]], "relaxed_in": "r²SCAN", "starting_structure": "a calculated one from the Open Quantum Materials Database"}, "values": {"stable_charges": null, "transition_levels": null, "formation_energy_with_fermi_level_at_valence_band_top_eV": null, "formation_energy_with_fermi_level_in_mid_gap_eV": null}, "ground_state": {"method": "r²SCAN", "program": "our DFT code", "energy_above_hull_meV_per_atom": 83, "magnetic_order": "none"}, "notes_on_the_results": {"notes": ["The band edges are HSE06's, by our DFT code, 1.7 eV apart. Aligned by the mean electrostatic potential, HSE06's valence-band top lies 0.21 eV below r²SCAN's, and its conduction-band bottom 0.16 eV above r²SCAN's, whose gap is 1.36 eV with the supercell's settings. These values leave out spin–orbit coupling, which hardly changes the ground state's gap. Unless it is said below, a deep level stays put while those edges move, so its depth changes by that edge's shift.", "The defect's levels aren't settled, since at a charge of 0 the whole cell rearranged. Started from the same rearrangement, the perfect supercell gains nothing that matters in PBEsol, so the rearrangement is the defect's own, and reaches too far for this cell.", "The study goes on without counting those runs of the defect, so none of the numbers below is settled. As the Fermi level rises through the gap, the defect's charge goes from +2 to +1, then 0. (+2/+1) lies 0.63 eV above the valence-band top and 1.10 eV below the conduction-band bottom. (+1/0) lies 1.26 eV above the valence-band top and 0.47 eV below the conduction-band bottom.", "At a charge of +2, it has 3 O at 2.05 to 2.42 Å, and one Sn atom has moved 1.7 Å away from it. At a charge of +1, with one unpaired electron and 58% of the atoms' spin on three Sn and one O, it has 2 O at 2.06 to 2.18 Å, and one Sn atom has moved 1.3 Å away from it. At a charge of 0, it has 1 O at 2.08 Å, and one O atom has moved 1.1 Å away from it.", "Formation energy, not settled: 2.90 eV with the Fermi level in mid-gap (1.41 eV at the valence-band top and 3.29 eV at the conduction-band bottom), under the conditions of growth that favour the defect most, with a chemical potential, counted from the element at 0 K, of 0.00 eV for Sn, in equilibrium with elemental Sn. These energies put the crystal 83 meV per atom above its competing phases of other formulas, so it is taken as level with them, which narrows the chemical potentials' range or fixes them.", "At a charge of +2 the defect can capture an electron from the conduction-band bottom, which frees 1.10 eV. Its luminescence isn't settled, since its levels aren't, so these numbers are only for information. The atoms then move, by 9.0 amu^½ Å in mass-weighted distance, and give 0.68 eV to phonons, so the emission peaks at 0.42 eV. Of that relaxation, 0.20 eV is the correction for the cell's size, mostly for the ions' polarisation beyond it. The motion and its forces are only those within the cell. By the forces that set off that motion, the phonons' mean energy is 24 meV, and so the Huang–Rhys factor is 28. That makes the band 0.30 eV wide at half its height in the cold, and 0.46 eV at 300 K. The two states' parabolas cross 0.07 eV up, which is the classical barrier to capture without light. Any error in HSE06's gap passes into these energies.", "At a charge of +4 and 0 at least one starting structure didn't settle, or rearranged the whole cell, and is left out. No run was made at a negative charge, since the search stops where PBEsol shows no level of the defect's own for more electrons, so such a state isn't ruled out.", "These further numbers aren't settled. Another state at a charge of 0 isn't counted, since the whole cell rearranged. If it is counted, then by r²SCAN's own states, at +4, +2, +1 and 0, (+1/0) lies 0.74 eV above the valence-band top. The formation energy in mid-gap is then 2.78 eV, under the conditions of growth that favour the defect most.", "The remaining notes are on the crystal's structure and ground state.", "The crystal's relaxation began in space group P-1 with 12 atoms in the primitive cell, and ended within 0.03 Å of the higher symmetry of space group C2/c."], "on_the_method": {"known_error": "This sort of defect wasn't checked systematically, but donors' levels deeper than 0.1 eV were 0.4 eV from measured ones on average, and anion vacancies' 0.6 eV; formation energies were 0.5 eV off for Schottky and Frenkel pairs, nearly all in halides, and a like calculation of neutral oxygen vacancies was 0.8 eV off."}}, "run_times": {"this_property": ["Our DFT code, r²SCAN single point (12 atoms, 48 k-points): 12 s on 4 vCPUs (AMD EPYC).", "Our DFT code, r²SCAN single point (12 atoms, 168 k-points): 12 s on 16 vCPUs (AMD EPYC).", "Our DFT code, HSE06 single point with band energies (12 atoms, 75 k-points, bands at 6 k-points): 6.8 min on 16 vCPUs (AMD EPYC).", "Our DFT code, r²SCAN single point with band energies (12 atoms, 80 k-points, bands at 4 k-points): 19 s on 4 vCPUs (AMD EPYC).", "Our DFT code, r²SCAN DFPT Γ-point phonons, permittivity and Born charges with their ground state (12 atoms, 75 k-points, further k-points of its own for the field's response): 69 s on 16 vCPUs (AMD EPYC).", "Our DFT code, r²SCAN DFPT Γ-point phonons with their ground state (12 atoms, 252 k-points): 1.8 min on 16 vCPUs (AMD EPYC).", "pydefect, finite-size charge corrections, 19 runs: 2 to 3 s each on 4 vCPUs (AMD EPYC), summing to 39 s.", "Its runs, timed or not, include those on the perfect crystal, and any on an element, but not those behind its hull of competing phases."]}}